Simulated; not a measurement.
{"formula": "OsP2", "space_group": "Pnnm", "property": "an insulator's quasiparticle gap, as photoemission measures it", "method": {"name": "G₀W₀, starting from the crystal as relaxed in r²SCAN", "program": "dft", "settings": {"start": "PBE"}, "as_run": ["G₀W₀ from PBE, by the DFT code, on the structure that r²SCAN relaxed in the DFT code, with the screening's full dependence on frequency and without spin–orbit coupling or phonons."], "by_quantity": ["band gap, least direct gap: G₀W₀ from PBE"], "in_general": "One step of many-body perturbation theory corrects a starting functional's band edges for screened exchange and correlation. Excitons, phonons and spin–orbit coupling, which usually lower absorption edges, are left out. Started from r²SCAN it averaged 0.1 eV above 24 simple solids' measured gaps, and started from HSE06 0.3, scattering by 0.2. From r²SCAN, shallow filled d levels left gaps too narrow, by 1.4 eV in CuCl and 0.5 in ZnO, probably partly because our basis is incomplete. The DFT code calculates the quasiparticle levels. Our own scripts extrapolate them in plane waves and k-points, interpolate the corrections onto the crystal's denser bands, and for heavy atoms may estimate spin–orbit coupling from its effect in r²SCAN.", "caveats": ["One step of GW depends on its start. From PBE it usually leaves gaps too narrow, most with shallow filled d levels, or where it more than doubles PBE's gap."]}, "notes": ["G₀W₀ from PBE, by the DFT code, on the structure that r²SCAN relaxed in the DFT code, with the screening's full dependence on frequency and without spin–orbit coupling or phonons."], "caution": "Some of these results are doubtful; see the notes after them.", "structure": {"cell": {"a": 5.101, "b": 5.909, "c": 2.943}, "sites": [["Os", "2a", 0, 0, 0], ["P", "4g", 0.1633, 0.3729, 0]], "relaxed_in": "r²SCAN", "starting_structure": "a measured one from the Crystallography Open Database"}, "values": {"band_gap_by_G₀W₀_from_PBE_in_eV": 1.12, "least_direct_gap_by_G₀W₀_from_PBE_in_eV": 1.44, "excess_of_the_least_direct_gap_over_the_band_gap_by_G₀W₀_from_PBE_in_eV": 0.32}, "notes_on_the_results": {"notes": ["Band gap by G₀W₀: 1.12 eV, indirect, from a point near k = (0, 0.37, 0.19) to a point near k = (0, 0, 0.17). The least direct gap is 1.44 eV, at a point near k = (0, 0.23, 0.19). Here k is in the reciprocal axes of the conventional cell.", "In PBE, G₀W₀'s two edge states lie 0.76 eV apart. With bare exact exchange in place of PBE's exchange and correlation they would lie 5.8 eV apart, so screening takes back 4.7 eV. The quasiparticles' weights Z are 0.77 at the top and 0.77 at the bottom.", "Convergence: 128 k-points, with the screening and the empty bands cut off at 100 eV, give an unconverged 1.05 eV. Extrapolating the mesh, from 64 and 128 points, changes that by 0.00 eV. Extrapolating the basis, by runs with harder PAW files and cutoffs of up to 400 eV on a coarser mesh, and by a remainder that is fitted to higher cutoffs in small cells, changes it by +0.07 eV. An edge lies between the mesh's points, where the correction is interpolated. The numerical error is about ±0.08 eV, mostly from the basis.", "Spin–orbit coupling narrows r²SCAN's gap by 0.03 eV."], "on_the_method": {"caveats": ["An edge lies between the mesh's points, where the correction is interpolated. The numerical error is about ±0.08 eV, mostly from the basis."], "uncertainty_of_the_calculation": {"band gap": "0.08 eV"}}}, "run_times": {"this_calculation": ["G₀W₀@PBE quasiparticle energies with their ground state, 6 runs (6 atoms): from 9 s (6 k-points, 227 bands, 100 eV screening cutoff) to 12 min (6 k-points, 1,637 bands, 400 eV screening cutoff) on 4 vCPUs (Intel Xeon), summing to 26 min.", "r²SCAN single point with band energies, 2 runs (6 atoms, 270 k-points): 7 s (bands at 4 k-points) and 8 s (bands at 36 k-points) on 4 vCPUs (Intel Xeon).", "r²SCAN+SOC single point with band energies (6 atoms, 168 k-points, with a search for the band edges over many further k-points): 6 s on 16 vCPUs (AMD EPYC).", "Together these used 1.8 vCPU-hours."]}}